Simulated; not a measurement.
{"formula": "C4H8AsOPS2", "space_group": "P-1", "property": "effective masses", "method": {"name": "r²SCAN+rVV10 without spin–orbit coupling or phonons, as the bare bands' conductivity masses, averaged over each edge's carriers at 300 K", "program": "The DFT code and BoltzTraP2 26.3.1"}, "notes": ["A carrier's mass is the harmonic mean over directions.", "The distance to the next band is the least at one k-point, among the states within 0.1 eV of the edge.", "Coordinates of k are in the reciprocal axes of the conventional cell.", "The remaining notes are on the crystal's structure and ground state.", "In a crystal of molecules, the gap in r²SCAN+rVV10 was typically 35 to 45% narrower than by G₀W₀ in our tests."], "caution": "Some of these results are doubtful; see the notes after them.", "values": {"electron_mass_mₑ": 1.5, "electron_masses_by_direction_mₑ": {"at 4° from [1−10]": 0.71, "at 6° from [110]": 2.7, "at 4° from the normal to the ab plane": 4.5}, "electron_density_of_states_mass_mₑ": 2.7, "effective_density_of_conduction_states_at_300_K_per_cm3": 1.1e+20, "conduction_bottom_at": "near k = (−0.21, 0.35, 0.14)", "distance_to_the_next_conduction_band_eV": 0.01, "hole_mass_mₑ": 4.7, "hole_masses_by_direction_mₑ": {"at 16° from c": 2.7, "at 13° from the normal to the ac plane": 5.8, "at 22° from a": 9.5}, "hole_density_of_states_mass_mₑ": 6.2, "effective_density_of_valence_states_at_300_K_per_cm3": 3.8e+20, "valence_top_at": "near k = (0.09, 0.13, −0.07)", "distance_to_the_next_valence_band_eV": 0.12}, "structure": {"cell": {"a": 6.475, "b": 6.742, "c": 10.326, "alpha": 72.2, "beta": 78.77, "gamma": 63.04}, "sites": [["C", "2i", 0.024, 0.3492, 0.3647], ["C", "2i", 0.1772, 0.2112, 0.8421], ["C", "2i", 0.1843, 0.6707, 0.5453], ["C", "2i", 0.4255, 0.1296, 0.7814], ["H", "2i", 0.0907, 0.4477, 0.3977], ["H", "2i", 0.0755, 0.1581, 0.798], ["H", "2i", 0.1316, 0.7822, 0.4443], ["H", "2i", 0.1662, 0.1787, 0.3685], ["H", "2i", 0.1726, 0.1404, 0.9526], ["H", "2i", 0.317, 0.5047, 0.5311], ["H", "2i", 0.4342, 0.168, 0.6703], ["H", "2i", 0.5203, 0.9443, 0.8213], ["As", "2i", 0.3324, 0.6084, 0.8378], ["P", "2i", 0.0294, 0.5209, 0.8154], ["O", "2i", 0.1907, 0.3947, 0.0971], ["S", "2i", 0.3161, 0.8048, 0.6135], ["S", "2i", 0.407, 0.7516, 0.1667]], "relaxed_in": "r²SCAN+rVV10", "starting_structure": "a measured one from the Crystallography Open Database"}, "ground_state": {"method": "r²SCAN+rVV10", "program": "dft", "energy_above_hull_meV_per_atom": 98, "magnetic_order": "none"}, "notes_on_the_results": {"on_the_method": {"known_error": "We have no test on crystals of molecules or on bands as narrow as its holes', whose masses depend strongly on the functional, and whose real carriers often hop as small polarons."}}, "run_times": {"this_property": ["r²SCAN+rVV10 single point with band energies, 6 runs (34 atoms, 24 k-points): from 7 s (bands at 2 k-points) to 23 s (bands at 320 k-points) on 16 vCPUs (AMD EPYC), summing to 98 s.", "BoltzTraP2, band interpolation and Boltzmann transport (34 atoms, 5 bands, 589 irreducible k-points): 5 s on 4 vCPUs (Intel Xeon).", "Together these used 26 vCPU-minutes."]}}